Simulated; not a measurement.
{"formula": "Ti5B2As", "space_group": "I4/mcm", "property": "plasma frequency and Fermi velocity", "method": {"name": "r²SCAN", "program": "The DFT code and BoltzTraP2 26.3.1", "known_error": "In our tests on 28 metals, its plasma frequencies missed the measured ones by 13% in the median and were mostly too high, most of all in the magnets Fe and FeSn, at 1.7 and 2.6 times the measured."}, "notes": ["BoltzTraP2 interpolated the bands from 625 irreducible k-points. The sums over the Fermi surface are at 300 K, without spin–orbit coupling. The plasma frequency is Drude's, unscreened. All electrons are taken to have one mean free path λ, which isn't calculated. Correlations that make electrons heavier are left out.", "These are the figures of the magnetic order that is given, and can change much with that order.", "The remaining notes are on the crystal's structure and ground state.", "r²SCAN can give a metal moments that are too large, or that the real one lacks, and can choose the wrong order."], "caution": "The crystal's structure or ground state is in some doubt; see the notes after the results.", "structure": {"cell": {"a": 6.092, "c": 11.578}, "sites": [["Ti", "4c", 0, 0, 0], ["Ti", "16l", 0.172, 0.672, 0.1336], ["B", "8h", 0.3902, 0.8902, 0], ["As", "4a", 0, 0, 0.25]], "relaxed_in": "r²SCAN", "starting_structure": "a calculated one from the Alexandria database"}, "values": {"plasma_frequency_eV": 2.29, "rms_fermi_velocity_1e5_m_per_s": 1.78, "resistivity_times_mean_free_path_1e-16_ohm_m2": 19.5, "lowest_plasma_frequency_eV": 2.28, "highest_plasma_frequency_eV": 2.3, "resistivity_times_mean_free_path_along_best_axis_1e-16_ohm_m2": 17.9, "resistivity_times_mean_free_path_along_worst_axis_1e-16_ohm_m2": 20.4, "spin_polarisation_of_current_percent": 30}, "ground_state": {"method": "r²SCAN", "program": "dft", "energy_above_hull_meV_per_atom": 57, "magnetic_order": "ferromagnetic", "kind_of_order_is_decided_in_this_method": false}, "notes_on_the_results": {"notes": ["The plasma frequency is 2.30 eV in the ab plane and 2.28 along c, with a root mean square of 2.29.", "The resistivity times λ is 20.4 × 10⁻¹⁶ Ω m² in the ab plane and 17.9 along c, with a harmonic mean of 19.5.", "The mean plasma frequency is 1.85 eV for the majority spin and 1.35 eV for the minority spin, which add in squares. In these sums the two spins have 0.21 and 0.65 states per eV and atom, with root-mean-square velocities of 2.92 and 1.21 × 10⁵ m/s. With one relaxation time, the current's spin polarisation is 30%, in favour of the majority spin.", "The remaining notes are on the crystal's structure and ground state.", "The magnetic order is undecided, since the lowest states are too close to rank with confidence."]}, "run_times": {"this_property": ["r²SCAN single point with band energies, 7 runs (16 atoms, 8×8×8 k-mesh, spin-polarised): from 37 s (bands at 46 k-points) to 2.0 min (bands at 625 k-points) on 16 vCPUs, summing to 7.8 min.", "BoltzTraP2, band interpolation and Boltzmann transport, 4 runs (16 atoms): from 6 s (20 bands, 46 irreducible k-points) to 9 s (21 bands, 625 irreducible k-points) on 4 vCPUs (Intel Xeon), summing to 28 s.", "Together these used 2.1 vCPU-hours."]}}